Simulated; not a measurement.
{"material": "amorphous Al₆₀La₄₀ oxide", "family": "amorphous high-κ oxides", "design": {"base": "Al", "second": "La", "second_percent": 40, "third": null, "third_percent": 0, "fourth": null, "fourth_percent": 0, "nitrogen": 0}, "nominal_atomic_percent": {"Al": 24.0, "La": 16.0, "O": 60.0}, "method": "One cell of this glass, which learned potentials quenched from the melt and DFT then relaxed. One cell's values scatter about the glass's. Springs kept the hot anions from pairing. So fast a quench leaves more disorder than a real glass has, and the composition may really crystallise or unmix. VASP then calculated the cells in r²SCAN+rVV10 at one k-point, without spin. A cell counts as relaxed if no force is over 0.15 eV/Å. A learned potential proposes how the ions follow a strain or a field, and directions in which it slides are pinned. That can leave one cell's modulus a fifth too high. The moduli are Voigt's averages, an upper bound. Neighbours are counted within 1.32 times the cation's usual distance to its three nearest anions, and their means are over the cations. The mean bond length averages each kind of bond's median. The formation energy is from the elements' crystals and molecules, whose runs had their own cutoff and k-meshes, with no correction. The electrons' responses are plain r²SCAN's. The spectrum is of independent electrons on a finer mesh, with the empty bands raised by HSE06's shift. Tauc's line is fitted where α is 30,000 to 200,000 per cm, and no gap is given where it ends well below the cells' lowest transitions. The index is at 633 nm, from ε∞ in a finite field, with that spectrum's dispersion.", "check_against_measurements": {"summary": "Against measurements on dense films and bulk glasses of oxides and oxynitrides, this method's mean error, and its root-mean-square error in a change, were: density 1% low and 5% (45 cases); Young's modulus 18% low and 21% (29 cases); index 1% high and 3% (34 cases); dielectric constant κ 3% low and 37% (76 cases); Tauc gap 13% low and 23% (31 cases, and 1 with no value). Over amorphous materials of all sorts, they were 1% high and 2% for 50 bond lengths, and 1% high and 13% for 53 coordination numbers. No formation energy or thermal conductivity was compared.", "properties": {"density": {"bar": "met", "least_change_taken_as_resolved": "12%"}, "Young's modulus": {"bar": "missed, with an error in a change of 21% (23% among films), against a bar of 11% and 64% for predicting no change", "least_change_taken_as_resolved": "26%"}, "refractive index": {"bar": "missed, with an error in a change of 4.1% among films, against a bar of 3.5% and 19% for predicting no change", "least_change_taken_as_resolved": "7%"}, "dielectric constant κ": {"bar": "missed, with an error in a change of 37% (45% among films), against a bar of 15% and 90% for predicting no change", "least_change_taken_as_resolved": "57%"}, "Tauc gap": {"bar": "missed, with an error in a change of 23%, against a bar of 9% and 39% for predicting no change", "least_change_taken_as_resolved": "26%"}, "mean bond length": {"bar": "missed, with an error in a change of 2.7% among films, against a bar of 2% and 22% for predicting no change", "least_change_taken_as_resolved": "4%"}, "mean coordination number": {"bar": "missed, with an error in a change of 13% (15% among films), against a bar of 10% and 69% for predicting no change", "least_change_taken_as_resolved": "17%"}}}, "atoms_in_the_cell": {"Al": 24, "La": 16, "O": 60}, "density_g_per_cm3": 4.65, "youngs_modulus_gpa": 109.668, "mean_coordination": 5.275, "mean_bond_length_angstrom": 2.166, "formation_energy_ev_per_atom": -3.475, "static_dielectric_constant": 13.695, "refractive_index": 1.843, "tauc_gap_ev": 5.888, "bulk_modulus_gpa": 92.016, "shear_modulus_gpa": 42.136, "electronic_dielectric_constant": 3.326, "hse06_gap_between_levels_at_gamma_ev": 5.452, "failures": [], "structure_from_the_learned_potential": {"cubic_cell_side_angstrom": 11.103, "positions_angstrom": {"Al": [[4.845, 10.187, 2.86], [6.586, 4.623, 5.992], [2.744, 5.259, 3.9], [6.913, 7.743, 5.045], [5.525, 1.806, 0.915], [3.684, 5.035, 7.209], [5.347, 4.379, 2.923], [1.549, 10.099, 3.576], [9.499, 8.603, 8.993], [8.83, 5.651, 4.306], [0.013, 4.093, 3.305], [8.325, 10.249, 6.694], [9.982, 2.012, 9.826], [10.694, 6.984, 6.499], [10.026, 8.381, 3.688], [0.527, 4.269, 0.073], [5.059, 6.624, 9.026], [4.216, 10.575, 7.99], [8.711, 2.134, 7.037], [3.0, 0.663, 5.602], [4.797, 7.3, 2.866], [8.174, 0.578, 1.012], [7.801, 9.897, 3.029], [6.771, 8.735, 8.112]], "La": [[2.554, 1.805, 2.204], [2.59, 1.954, 9.401], [0.979, 7.048, 1.817], [7.861, 7.231, 1.082], [8.881, 5.534, 8.891], [0.648, 10.745, 7.417], [3.744, 4.96, 0.204], [8.434, 3.651, 1.432], [1.781, 7.559, 9.194], [10.261, 0.97, 4.274], [3.082, 8.089, 5.557], [0.956, 3.629, 6.381], [3.969, 9.648, 10.968], [6.116, 2.842, 8.988], [6.313, 1.636, 4.414], [0.384, 10.565, 0.166]], "O": [[2.238, 1.55, 6.936], [5.129, 8.711, 1.888], [10.795, 5.345, 7.15], [6.303, 10.482, 3.775], [3.84, 10.341, 6.299], [5.248, 7.553, 4.563], [5.278, 4.365, 7.086], [7.738, 3.555, 6.75], [9.156, 7.462, 10.259], [5.349, 9.474, 8.73], [1.326, 5.814, 10.836], [3.858, 6.76, 7.684], [11.064, 9.283, 9.257], [1.037, 5.4, 3.731], [9.481, 7.52, 7.633], [1.447, 11.023, 5.063], [1.912, 3.253, 0.344], [0.292, 1.096, 9.328], [6.014, 2.988, 2.12], [10.407, 3.718, 10.067], [6.996, 1.495, 0.074], [3.99, 1.425, 4.383], [9.442, 10.044, 3.629], [9.651, 1.213, 0.288], [0.83, 0.118, 2.46], [7.78, 8.179, 3.582], [6.692, 7.081, 8.605], [5.18, 4.963, 9.613], [3.577, 4.139, 2.836], [9.933, 6.993, 4.849], [1.108, 7.882, 6.796], [7.788, 0.791, 6.26], [7.869, 5.058, 10.945], [7.493, 6.08, 5.495], [2.965, 5.211, 5.609], [6.022, 4.043, 4.466], [5.443, 5.894, 2.028], [4.023, 7.277, 10.315], [4.691, 1.106, 8.466], [8.198, 1.233, 2.713], [2.73, 10.03, 8.83], [4.769, 0.423, 1.693], [10.353, 1.986, 6.475], [9.953, 10.213, 6.201], [3.128, 6.857, 3.214], [10.78, 4.399, 1.615], [9.985, 7.76, 2.021], [7.868, 9.978, 1.266], [2.543, 4.149, 8.198], [9.661, 4.082, 4.274], [0.739, 8.587, 3.762], [0.866, 2.651, 3.773], [2.453, 0.421, 0.18], [8.171, 5.556, 2.686], [4.512, 2.666, 10.903], [8.215, 9.745, 8.466], [3.264, 9.8, 3.487], [1.845, 8.669, 0.318], [8.583, 2.097, 8.78], [7.091, 8.954, 6.338]]}}, "structure_relaxed_by_dft": {"cubic_cell_side_angstrom": 11.1, "positions_angstrom": {"Al": [[4.876, 10.142, 2.882], [6.641, 4.677, 6.027], [2.767, 5.249, 3.868], [6.941, 7.823, 5.02], [5.533, 1.795, 0.968], [3.695, 5.04, 7.197], [5.436, 4.372, 2.963], [1.561, 10.071, 3.563], [9.434, 8.536, 9.028], [8.816, 5.66, 4.239], [11.089, 4.092, 3.25], [8.251, 10.332, 6.772], [10.0, 2.014, 9.815], [10.687, 6.998, 6.471], [10.019, 8.392, 3.683], [0.531, 4.284, 0.044], [5.001, 6.644, 9.023], [4.188, 10.543, 8.024], [8.698, 2.202, 7.062], [2.959, 0.626, 5.63], [4.82, 7.288, 2.843], [8.182, 0.549, 0.969], [7.897, 10.106, 3.067], [6.737, 8.691, 8.107]], "La": [[2.569, 1.808, 2.196], [2.615, 1.995, 9.39], [0.984, 7.066, 1.809], [7.849, 7.445, 1.162], [8.908, 5.433, 8.754], [0.62, 10.691, 7.449], [3.739, 4.996, 0.278], [8.389, 3.646, 1.315], [1.783, 7.578, 9.193], [10.294, 1.002, 4.305], [3.059, 8.071, 5.532], [0.981, 3.629, 6.354], [3.965, 9.67, 10.983], [6.179, 2.923, 9.131], [6.209, 1.606, 4.443], [0.41, 10.582, 0.175]], "O": [[2.195, 1.501, 6.963], [5.197, 8.695, 1.868], [10.811, 5.354, 7.11], [6.309, 10.443, 3.827], [3.822, 10.32, 6.324], [5.279, 7.584, 4.525], [5.292, 4.371, 7.051], [7.839, 3.745, 6.933], [9.014, 7.354, 10.255], [5.317, 9.419, 8.752], [1.32, 5.836, 10.824], [3.81, 6.778, 7.673], [10.993, 9.229, 9.324], [1.062, 5.371, 3.653], [9.477, 7.512, 7.623], [1.427, 10.969, 5.071], [1.915, 3.282, 0.365], [0.309, 1.075, 9.351], [6.077, 2.954, 2.174], [10.458, 3.722, 9.985], [6.972, 1.447, 0.09], [3.924, 1.419, 4.415], [9.568, 10.086, 3.631], [9.643, 1.285, 0.316], [0.874, 0.121, 2.455], [7.892, 8.301, 3.612], [6.645, 7.021, 8.555], [4.969, 4.965, 9.554], [3.666, 4.111, 2.882], [9.955, 6.975, 4.811], [1.083, 7.925, 6.785], [7.713, 0.89, 6.297], [7.647, 4.43, 10.518], [7.504, 6.137, 5.441], [2.978, 5.27, 5.582], [6.175, 4.027, 4.486], [5.509, 5.881, 2.037], [4.016, 7.309, 10.343], [4.652, 1.05, 8.585], [8.143, 1.019, 2.738], [2.689, 9.954, 8.833], [4.786, 0.417, 1.756], [10.328, 2.059, 6.471], [9.872, 10.303, 6.256], [3.152, 6.827, 3.135], [10.725, 4.384, 1.557], [10.008, 7.845, 1.983], [7.933, 9.943, 1.264], [2.509, 4.129, 8.109], [9.627, 4.08, 4.212], [0.767, 8.548, 3.768], [0.865, 2.662, 3.742], [2.485, 0.436, 0.17], [8.203, 5.62, 2.585], [4.51, 2.705, 11.01], [8.164, 9.708, 8.516], [3.283, 9.76, 3.483], [1.851, 8.699, 0.351], [8.599, 2.005, 8.785], [7.071, 9.0, 6.353]]}}, "run_times": ["melt and quench on the learned potential PET-MAD-S 1.6 (with VASP's single points, to correct its pressure), 6 runs (100 atoms): 3,745 to 7,754 s each on 4 vCPUs (AMD EPYC, Intel Xeon).", "r²SCAN+rVV10 relaxation in VASP, 6 runs (100 atoms): 420 to 1,288 s each on 16 vCPUs (AMD EPYC, Intel Xeon).", "r²SCAN response to a field in VASP, 4 runs (100 atoms): 1,609 to 2,269 s each on 16 vCPUs (AMD EPYC).", "r²SCAN+rVV10 force constants in VASP, 4 runs (100 atoms): 622 to 1,197 s each on 16 vCPUs (AMD EPYC, Intel Xeon).", "r²SCAN+rVV10 elastic constants in VASP, 6 runs (100 atoms): 1,214 to 2,433 s each on 16 vCPUs (AMD EPYC, Intel Xeon).", "HSE06 levels in VASP, 4 runs (100 atoms): 202 to 430 s each on 16 vCPUs (AMD EPYC, Intel Xeon).", "r²SCAN optical spectrum in VASP, 4 runs (100 atoms): 688 to 1,226 s each on 16 vCPUs (AMD EPYC)."]}